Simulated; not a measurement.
{"formula": "Sr2BiScO6", "space_group": "Fm-3m", "property": "Bader charges", "method": {"name": "r²SCAN, with Bader's analysis of the density", "program": "our DFT code", "known_error": "In our tests on over 100 crystals, our DFT code's and VASP's mean charges of an element differed by 0.01 e in the median, and by about 0.3 e at most, in perchlorates, where our DFT code's match a calculation with all the electrons."}, "notes": ["A Bader charge is not an oxidation state: in a salt it's usually smaller, and in an alloy it also counts how the atoms share the space.", "Our own script averages the atoms' charges, and gives any maximum of the density on a bond between two like atoms of a non-metal or metalloid to those atoms.", "The values leave out spin–orbit coupling.", "The remaining notes are on the crystal's structure and ground state.", "The gap in r²SCAN is typically 20 to 30% too narrow, by our tests."], "values": {"mean_charges_e": {"Sr": 1.65, "Bi": 2.67, "Sc": 2.1, "O": -1.35}, "mean_basin_volumes_Å3": {"Sr": 17.4, "Bi": 11.4, "Sc": 7.9, "O": 14.3}}, "structure": {"cell": {"a": 8.243}, "sites": [["Sr", "8c", 0.25, 0.25, 0.25], ["Bi", "4a", 0, 0, 0], ["Sc", "4b", 0.5, 0.5, 0.5], ["O", "24e", 0.2502, 0, 0]], "relaxed_in": "r²SCAN", "starting_structure": "a calculated one from the Open Quantum Materials Database"}, "ground_state": {"method": "r²SCAN", "program": "our DFT code", "energy_above_hull_meV_per_atom": 47, "magnetic_order": "none"}, "notes_on_the_results": {"notes": ["The remaining notes are on the crystal's structure and ground state.", "The crystal lies 47 meV per atom above another structure of this formula, one from Alexandria in space group P2_1/c."]}, "run_times": {"this_property": ["Our DFT code, r²SCAN single point with Bader charges (10 atoms, 7×7×7 k-mesh): 9 s on 4 vCPUs (AMD EPYC)."]}}